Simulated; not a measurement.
{"formula": "AgAu3", "space_group": "Cmmm", "property": "electric field gradients and quadrupole couplings", "method": {"name": "r²SCAN", "program": "dft", "known_error": "These runs use's own PAW data, which differ from the ground state's."}, "notes": ["The gradients are for atoms at rest. Vzz is the tensor's principal value of largest size. A coupling is the size of eQVzz/h, for the isotope's tabulated quadrupole moment Q (Stone, IAEA, INDC(NDS)-0833, 2021). A site's number counts its element's sites in the structure's order.", "Spin–orbit coupling is left out, which can move the gradients at and beside Au. In our tests it moved some heavy elements' by next to nothing, and Bi's in Bi₂Se₃ by over half."], "caution": "Some of these results are doubtful; see the notes after them.", "structure": {"cell": {"a": 5.817, "b": 8.263, "c": 2.903}, "sites": [["Ag", "2a", 0, 0, 0], ["Au", "2b", 0.5, 0, 0], ["Au", "4f", 0.25, 0.25, 0.5]], "relaxed_in": "r²SCAN", "starting_structure": "a calculated one from the Alexandria database"}, "values": {"sites": {"Ag": {"Vzz_1e21_V_per_m2": 2.36, "asymmetry": 0.01}, "Au1": {"Vzz_1e21_V_per_m2": 4.75, "asymmetry": 0.01, "Vzz_axis": "along a (towards a neighbouring Ag)", "isotope": "197Au", "quadrupole_coupling_size_MHz": 62.8, "highest_NQR_line_MHz": 31.4}, "Au2": {"Vzz_1e21_V_per_m2": 6.34, "asymmetry": 0.47, "Vzz_axis": "at 90° to its shortest bond (to Au)", "isotope": "197Au", "quadrupole_coupling_size_MHz": 83.9, "highest_NQR_line_MHz": 43.4}}}, "ground_state": {"method": "r²SCAN", "program": "dft", "energy_above_hull_meV_per_atom": 13, "magnetic_order": "none"}, "notes_on_the_results": {"notes": ["By Löwdin's projections in the DFT code, Au1's d orbitals hold 9.78 electrons, and dxy + dx²−y² − (dxz + dyz)/2 − dz² is −0.01, with z along the axis of Vzz; Au2's d orbitals hold 9.79 electrons, and dxy + dx²−y² − (dxz + dyz)/2 − dz² is −0.01, with z along the axis of Vzz. These counts move charge from anions to cations, so they compare only between sites with like neighbours, and to about 0.03 electron. A positive imbalance makes Vzz more positive, but uneven p orbitals, which aren't counted, often outweigh it.", "The gradient at Au1 and Au2 is less sure than the known error says. Those of linear gold(I) were 11 to 38% too small, and those of square-planar gold(III) up to 1.9 mm/s off, most of all where the measured one is near zero.", "At Ag, a coarser mesh of k-points may change the gradient by up to a quarter, or by 0.04 × 10²¹ V/m² where it is small.", "The remaining notes are on the crystal's structure and ground state.", "The crystal lies 13 meV per atom above another structure of this formula, one from the Materials Project in space group Pm-3m."]}, "run_times": {"this_property": ["r²SCAN single point with electric field gradients (4 atoms, 13,718 k-points): 35 s on 16 vCPUs (Intel Xeon).", "r²SCAN single point with electric field gradients on a coarser k-mesh as a check (4 atoms, 5,488 k-points): 42 s on 4 vCPUs (Intel Xeon).", "r²SCAN single point (4 atoms, 2,880 k-points): 31 s on 4 vCPUs (AMD EPYC).", "Together these used 14 vCPU-minutes."]}}